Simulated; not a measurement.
{"formula": "HfRh5Zn4", "space_group": "P4/mmm", "property": "electric field gradients and quadrupole couplings", "method": {"name": "r²SCAN", "program": "dft", "known_error": "In our tests on 74 crystals, 83 quadrupole couplings of various elements lay typically 10% from the measured ones, and within 25% four times in five, though small ones can be far off."}, "notes": ["The gradients are for atoms at rest. Vzz is the tensor's principal value of largest size. A coupling is the size of eQVzz/h, for the isotope's tabulated quadrupole moment Q (Stone, IAEA, INDC(NDS)-0833, 2021). A site's number counts its element's sites in the structure's order.", "Spin–orbit coupling is left out, which can move the gradients at and beside Hf. In our tests it moved some heavy elements' by next to nothing, and Bi's in Bi₂Se₃ by over half."], "caution": "Some of these results are doubtful; see the notes after them.", "structure": {"cell": {"a": 3.094, "c": 14.732}, "sites": [["Hf", "1a", 0, 0, 0], ["Rh", "1d", 0.5, 0.5, 0.5], ["Rh", "2h", 0.5, 0.5, 0.108], ["Rh", "2h", 0.5, 0.5, 0.304], ["Zn", "2g", 0, 0, 0.2116], ["Zn", "2g", 0, 0, 0.4032]], "relaxed_in": "r²SCAN", "starting_structure": "a calculated one from the Alexandria database"}, "values": {"sites": {"Hf": {"Vzz_1e21_V_per_m2": 6.17, "asymmetry": 0.0, "isotope": "177Hf", "quadrupole_coupling_size_MHz": 503, "highest_NQR_line_MHz": 108}, "Rh1": {"Vzz_1e21_V_per_m2": -2.06, "asymmetry": 0.0}, "Rh2": {"Vzz_1e21_V_per_m2": -1.46, "asymmetry": 0.0}, "Rh3": {"Vzz_1e21_V_per_m2": -0.79, "asymmetry": 0.0}, "Zn1": {"Vzz_1e21_V_per_m2": 0.01}, "Zn2": {"Vzz_1e21_V_per_m2": -0.2, "asymmetry": 0.0, "Vzz_axis": "along c (towards a neighbouring Zn)", "isotope": "67Zn", "quadrupole_coupling_size_MHz": 0.602, "highest_NQR_line_MHz": 0.18}}}, "ground_state": {"method": "r²SCAN", "program": "dft", "energy_above_hull_meV_per_atom": 63, "magnetic_order": "none"}, "notes_on_the_results": {"notes": ["At Zn1, a coarser mesh of k-points changes the gradient by 244%.", "At Zn2, a coarser mesh of k-points changes the gradient by 7%.", "At Hf, Rh1, Rh2 and Rh3, a coarser mesh of k-points may change the gradient by up to a quarter, or by 0.04 × 10²¹ V/m² where it is small.", "At Zn1 the asymmetry comes out as 0.00, with Vzz along c (towards a neighbouring Zn), and 67Zn's coupling and highest NQR line as 0.032 and 0.01 MHz. Only Vzz is given as a value, and it shows only that the gradient is near zero, since in a metal so small a one may be mostly the k-mesh's noise."]}, "run_times": {"this_property": ["r²SCAN single point with electric field gradients (10 atoms, 2,704 k-points): 17 s on 16 vCPUs (AMD EPYC).", "r²SCAN single point with electric field gradients (10 atoms, 1,350 k-points): 1.8 min on 4 vCPUs (Intel Xeon).", "Together these used 12 vCPU-minutes."]}}